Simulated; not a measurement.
{"formula": "IrAl", "space_group": "Pm-3m", "property": "relaxed structure and ground state", "method": {"name": "optB88-vdW", "program": "VASP 6.6.1", "in_general": "The crystal is relaxed with density functional theory in VASP, a plane-wave PAW code, using optB88-vdW, a nonlocal van der Waals functional, with spin. DFT starts from a learned potential's guess (PET-MAD or PET-OMat) where that lies near the starting structure, and from the starting structure too where the guess goes far. A few collinear magnetic orders are tried wherever a moment survives, and the relaxation keeps the starting symmetry unless such an order lowers it. All this is at 0 K, for perfectly ordered crystals, without zero-point energy, spin–orbit coupling or a Hubbard U. VASP gives the energies, forces and stresses, and our own optimiser moves the atoms and the cell, with the stress corrected for the finite cutoff."}, "structure": {"cell": {"a": 3.016}, "sites": [["Ir", "1a", 0, 0, 0], ["Al", "1b", 0.5, 0.5, 0.5]], "relaxed_in": "optB88-vdW", "starting_structure": "a calculated one from the Open Quantum Materials Database", "before_relaxation": {"space_group": "Pm-3m", "cell": {"a": 2.998}, "sites": [["Ir", "1a", 0, 0, 0], ["Al", "1b", 0.5, 0.5, 0.5]]}}, "values": {"volume_Å3_per_atom": 13.72, "density_g_per_cm3": 13.27, "formation_energy_eV_per_atom": -0.955, "band_gap_eV": 0.0, "magnetic_order": "none"}, "notes_on_the_results": {"notes": ["Relaxed IrAl: space group Pm-3m, 2 atoms in the primitive cell, 13.72 Å³ per atom, 13.27 g/cm³", "Neighbours: Ir has 8 Al at 2.61 Å and 6 Ir at 3.02 Å. Al has 8 Ir at 2.61 Å and 6 Al at 3.02 Å.", "Formation energy: −0.955 eV per atom, from fcc Ir (space group Fm-3m) and fcc Al (space group Fm-3m).", "Magnetism: no moments. No lower state came from starting with parallel spins.", "Band gap (optB88-vdW): none, so it is a metal. Its electrons could fill whole bands, but these overlap the next by at least 1.51 eV. The density of states at the Fermi level, averaged over about 0.1 eV, is 0.23 per eV per atom."]}, "run_times": {"this_calculation": ["The learned potential PET-MAD, first guess at the structure, which DFT may not use (2 atoms): 12 s on 4 vCPUs (AMD EPYC).", "VASP, optB88-vdW single point, 3 runs (2 atoms, light settings): from 9 s (1,458 k-points) to 13 s (256 k-points, spin-polarised) on 16 vCPUs (Intel Xeon), summing to 33 s.", "The learned potential PET-OMat, finite-difference Hessian to precondition DFT's relaxation, 2 runs (2 atoms): 8 to 11 s each on 4 vCPUs (AMD EPYC).", "VASP, optB88-vdW relaxation, 2 runs (2 atoms, 3 steps): 31 s (13×13×13 k-mesh) and 31 s (4,000 k-points) on 16 vCPUs (Intel Xeon).", "VASP, optB88-vdW single point with band energies (2 atoms, 1,458 k-points, bands at 146 k-points): 18 s on 16 vCPUs (AMD EPYC).", "Together these used 32 vCPU-minutes."]}}